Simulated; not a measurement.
{"material": "Au(001) on HfSiO₄(100) (zircon structure)", "family": "metal films on oxides and halides", "design": {"metal": "Au(001)", "substrate": "HfSiO4(100)"}, "interface": "Au(001) on HfSiO₄(100) (zircon structure)", "metal_structure": "fcc", "model": "A clean film on a clean face, at 0 K. It is strained to a common cell with at least six of its atoms to a layer, and never to a smaller one or a multiple of that, even where the two lattices match, so it usually meets the face at many different sites. The work of adhesion is the work to part them, or twice the metal's surface energy if that is less. The contact angle follows from it by the Young–Dupré equation.", "method": "r²SCAN+rVV10 with PAW at 450 eV, in the DFT code. The learned potential PET-MAD searched for the face's reconstruction and the film's placing, and DFT relaxed the lowest that it found, with the ceramic's lower half held and the film's outer layers rigid. There is no dipole correction. Each material's crystal and surface energy, and an insulator's band edges, were calculated once beforehand, and aren't among this design's timed runs.", "check_against_measurements": {"summary": "The work of adhesion was compared with published wetting, mostly read at second hand (Harding 1970, Ogino 1973, Li 1992, Gladkikh 2015, and others). Nearly all is of liquid drops, whose works were divided by 0.78, the median ratio of the liquids' measured tensions to the calculated surface energies. On 46 pairs, changes were 0.73 J/m² off, against 0.84 for predicting none, but changes of substrate alone were no better than predicting none, and Fe, Co and Ni on silica came out about 1 J/m² too low. So the least change is supported only for a change of metal. A single contact angle, fitted to all pairs, does better, at 0.60. Pairs that reacted in the laboratory were left out, though some are allowed here, such as Ti on MgO. The angle was not scored, and the height and the barrier are unchecked. Three pairs that were found later, on Y₂O₃ and BaTiO₃, were missed by 0.4 to 0.6 J/m², and leave those figures nearly as they are. Only 16 of the listed crystals were compared, so the rest are unchecked, as are films of Sb, Bi and compounds.", "properties": {"work of adhesion": {"bar": "missed, with an error in a change of 0.73 J/m² where at most 0.45 was allowed, and 73% of signs right where 80% were needed", "least_change_taken_as_resolved": "0.8 J/m²"}}, "failed": {"a work of adhesion's change between two substrates": "an error in a change of 0.68 J/m², against a bar of 0.45 and 0.60 for predicting no change"}}, "work_of_adhesion_J_per_m2": 0.71, "work_to_part_J_per_m2": 0.71, "work_to_part_before_sides_relax_J_per_m2": 0.88, "work_to_part_by_PET_MAD_J_per_m2": 0.26, "contact_angle_degrees": 119, "metal_surface_energy_J_per_m2": 1.39, "ceramic_surface_energy_mean_of_both_faces_J_per_m2": 1.37, "first_layer_above_highest_ceramic_atom_angstrom": 2.02, "first_layer_to_nearest_ceramic_atom": {"Au–O": {"least_angstrom": 2.32, "mean_angstrom": 2.82}, "Au–Hf": {"least_angstrom": 3.12, "mean_angstrom": 3.67}, "Au–Si": {"least_angstrom": 3.25, "mean_angstrom": 3.71}}, "area_angstrom2": 78.3, "film_principal_strains": [0.0677, -0.0303], "angle_as_laid_between_film_shortest_in_plane_bond_and_face_shortest_repeat_degrees": 47.8, "k_mesh": [3, 3, 1], "electron_barrier_with_HSE06_edges_eV": 3.08, "ceramic_HSE06_gap_on_its_mesh_eV": 7.3, "barrier_range_over_the_middle_atoms_eV": 0.42, "barrier_definition": "The bulk's HSE06 conduction edge, lined up on the electrostatic potential at the slab's middle atoms, less the slab's r²SCAN+rVV10 Fermi level. The range is the span of those atoms' line-ups. That span is between single sites of a thin, relaxed slab, and isn't the mean's error. In 101 test designs the innermost atoms alone moved the mean by at most about 0.25 eV.", "bulk_HSE06_and_r2SCAN_edges_seconds_on_16_CPUs": 36, "structure_relaxed_by_PET_MAD": {"cell_angstrom": [[5.964, 6.567, 0.0], [-5.964, 6.567, 0.0], [0.0, 0.0, 28.24]], "elements": ["O", "O", "O", "O", "Hf", "Hf", "Si", "Si", "O", "O", "O", "O", "Hf", "Hf", "Si", "Si", "O", "O", "O", "O", "O", "O", "O", "O", "O", "O", "O", "O", "Hf", "Hf", "Si", "Si", "O", "O", "O", "O", "Hf", "Hf", "Si", "Si", "O", "O", "O", "O", "O", "O", "O", "O", "O", "O", "O", "O", "Hf", "Hf", "O", "O", "Si", "Si", "O", "O", "Hf", "Hf", "Si", "Si", "O", "O", "O", "O", "O", "O", "O", "O", "Au", "Au", "Au", "Au", "Au", "Au", "Au", "Au", "Au", "Au", "Au", "Au", "Au", "Au", "Au", "Au", "Au", "Au", "Au", "Au", "Au", "Au", "Au", "Au", "Au", "Au", "Au", "Au", "Au", "Au", "Au", "Au", "Au", "Au", "Au", "Au"], "positions_angstrom": [[-3.484, 8.208, 5.5], [2.48, 8.208, 5.5], [3.483, 4.925, 5.5], [-2.481, 4.925, 5.5], [-0.808, 11.491, 6.723], [-0.808, 4.925, 6.723], [-2.275, 8.208, 6.557], [3.689, 8.208, 6.557], [-1.126, 9.391, 6.553], [-1.126, 2.825, 6.553], [-1.126, 7.025, 6.553], [4.838, 7.025, 6.553], [0.808, 1.642, 6.723], [0.808, 8.208, 6.723], [2.274, 4.925, 6.557], [-3.69, 4.925, 6.557], [1.126, 6.108, 6.553], [-4.838, 6.108, 6.553], [1.126, 3.742, 6.553], [1.126, 10.308, 6.553], [-3.259, 8.208, 7.901], [2.705, 8.208, 7.901], [3.259, 4.925, 7.901], [-2.705, 4.925, 7.901], [-0.346, 11.492, 8.747], [-0.346, 4.925, 8.747], [0.346, 1.642, 8.747], [0.346, 8.208, 8.747], [-3.728, 8.208, 9.956], [2.237, 8.208, 9.956], [0.746, 4.925, 9.956], [0.746, 11.492, 9.956], [1.82, 6.139, 9.956], [-4.144, 6.139, 9.956], [1.82, 3.711, 9.956], [1.82, 10.277, 9.956], [3.728, 4.925, 9.956], [-2.236, 4.925, 9.956], [-0.745, 8.208, 9.956], [-0.745, 1.642, 9.956], [-1.82, 9.423, 9.956], [-1.82, 2.856, 9.956], [-1.82, 6.994, 9.956], [4.144, 6.994, 9.956], [-0.333, 11.493, 11.181], [-0.328, 4.926, 11.195], [0.33, 1.644, 11.188], [0.329, 8.207, 11.189], [-3.283, 8.193, 12.042], [2.681, 8.216, 12.042], [3.28, 4.925, 12.04], [-2.674, 4.926, 12.046], [-0.78, 11.489, 13.189], [-0.78, 4.921, 13.232], [-1.14, 9.404, 13.327], [-1.14, 2.828, 13.358], [-2.265, 8.212, 13.334], [3.698, 8.197, 13.336], [-1.137, 7.018, 13.36], [4.829, 7.009, 13.328], [0.775, 1.635, 13.204], [0.777, 8.209, 13.207], [2.26, 4.921, 13.333], [-3.705, 4.921, 13.324], [1.135, 6.115, 13.336], [-4.832, 6.114, 13.33], [1.136, 3.726, 13.331], [1.13, 10.296, 13.327], [-3.438, 8.229, 14.443], [2.528, 8.175, 14.446], [3.442, 4.924, 14.432], [-2.559, 4.921, 14.457], [2.165, 15.84, 16.621], [4.364, 13.619, 16.687], [0.227, 18.012, 16.495], [0.266, 13.65, 16.584], [2.174, 11.43, 16.639], [-1.583, 15.818, 16.686], [4.444, 17.992, 16.584], [6.224, 15.774, 16.578], [2.171, 20.173, 16.622], [2.298, 18.003, 18.533], [4.224, 15.824, 18.618], [6.279, 13.61, 18.694], [0.318, 15.827, 18.697], [2.287, 13.623, 18.615], [4.246, 11.433, 18.626], [-1.737, 13.609, 18.615], [0.286, 11.43, 18.652], [2.29, 9.243, 18.609], [2.278, 15.813, 20.69], [4.266, 13.624, 20.69], [0.29, 18.002, 20.69], [0.29, 13.624, 20.69], [2.278, 11.435, 20.69], [-1.698, 15.813, 20.69], [4.266, 18.002, 20.69], [6.254, 15.813, 20.69], [2.278, 20.19, 20.69], [2.278, 18.002, 22.74], [4.266, 15.813, 22.74], [6.254, 13.624, 22.74], [0.29, 15.813, 22.74], [2.278, 13.624, 22.74], [4.266, 11.435, 22.74], [-1.698, 13.624, 22.74], [0.29, 11.435, 22.74], [2.278, 9.246, 22.74]]}, "structure_relaxed_by_DFT": {"cell_angstrom": [[5.964, 6.567, 0.0], [-5.964, 6.567, 0.0], [0.0, 0.0, 28.24]], "elements": ["O", "O", "O", "O", "Hf", "Hf", "Si", "Si", "O", "O", "O", "O", "Hf", "Hf", "Si", "Si", "O", "O", "O", "O", "O", "O", "O", "O", "O", "O", "O", "O", "Hf", "Hf", "Si", "Si", "O", "O", "O", "O", "Hf", "Hf", "Si", "Si", "O", "O", "O", "O", "O", "O", "O", "O", "O", "O", "O", "O", "Hf", "Hf", "O", "O", "Si", "Si", "O", "O", "Hf", "Hf", "Si", "Si", "O", "O", "O", "O", "O", "O", "O", "O", "Au", "Au", "Au", "Au", "Au", "Au", "Au", "Au", "Au", "Au", "Au", "Au", "Au", "Au", "Au", "Au", "Au", "Au", "Au", "Au", "Au", "Au", "Au", "Au", "Au", "Au", "Au", "Au", "Au", "Au", "Au", "Au", "Au", "Au", "Au", "Au"], "positions_angstrom": [[-3.484, 8.208, 5.5], [2.48, 8.208, 5.5], [3.483, 4.925, 5.5], [-2.481, 4.925, 5.5], [-0.808, 11.491, 6.723], [-0.808, 4.925, 6.723], [-2.275, 8.208, 6.557], [3.689, 8.208, 6.557], [-1.126, 9.391, 6.553], [-1.126, 2.825, 6.553], [-1.126, 7.025, 6.553], [4.838, 7.025, 6.553], [0.808, 1.642, 6.723], [0.808, 8.208, 6.723], [2.274, 4.925, 6.557], [-3.69, 4.925, 6.557], [1.126, 6.108, 6.553], [-4.838, 6.108, 6.553], [1.126, 3.742, 6.553], [1.126, 10.308, 6.553], [-3.259, 8.208, 7.901], [2.705, 8.208, 7.901], [3.259, 4.925, 7.901], [-2.705, 4.925, 7.901], [-0.346, 11.492, 8.747], [-0.346, 4.925, 8.747], [0.346, 1.642, 8.747], [0.346, 8.208, 8.747], [-3.728, 8.208, 9.956], [2.237, 8.208, 9.956], [0.746, 4.925, 9.956], [0.746, 11.492, 9.956], [1.82, 6.139, 9.956], [-4.144, 6.139, 9.956], [1.82, 3.711, 9.956], [1.82, 10.277, 9.956], [3.728, 4.925, 9.956], [-2.236, 4.925, 9.956], [-0.745, 8.208, 9.956], [-0.745, 1.642, 9.956], [-1.82, 9.423, 9.956], [-1.82, 2.856, 9.956], [-1.82, 6.994, 9.956], [4.144, 6.994, 9.956], [-0.344, 11.492, 11.164], [-0.333, 4.924, 11.182], [0.338, 1.64, 11.173], [0.336, 8.209, 11.175], [-3.285, 8.188, 12.006], [2.679, 8.226, 12.007], [3.281, 4.926, 11.999], [-2.67, 4.924, 12.011], [-0.777, 11.491, 13.188], [-0.772, 4.923, 13.264], [-1.145, 9.408, 13.262], [-1.137, 2.831, 13.315], [-2.259, 8.213, 13.288], [3.706, 8.201, 13.289], [-1.139, 7.016, 13.317], [4.822, 7.007, 13.262], [0.768, 1.635, 13.217], [0.77, 8.213, 13.225], [2.253, 4.924, 13.284], [-3.713, 4.924, 13.276], [1.143, 6.125, 13.276], [-4.833, 6.118, 13.266], [1.145, 3.722, 13.271], [1.131, 10.297, 13.267], [-3.427, 8.232, 14.4], [2.542, 8.18, 14.404], [3.439, 4.925, 14.377], [-2.583, 4.922, 14.421], [2.119, 15.851, 16.511], [4.397, 13.623, 16.529], [0.211, 18.011, 16.227], [0.248, 13.664, 16.345], [2.155, 11.433, 16.529], [-1.565, 15.824, 16.528], [4.451, 17.999, 16.468], [6.212, 15.774, 16.327], [2.118, 20.167, 16.509], [2.273, 18.005, 18.346], [4.23, 15.823, 18.402], [6.26, 13.615, 18.528], [0.297, 15.825, 18.527], [2.28, 13.625, 18.392], [4.26, 11.437, 18.417], [-1.737, 13.617, 18.4], [0.283, 11.434, 18.486], [2.278, 9.248, 18.391], [2.272, 15.812, 20.431], [4.26, 13.623, 20.431], [0.284, 18.001, 20.431], [0.284, 13.623, 20.431], [2.272, 11.434, 20.431], [-1.704, 15.812, 20.431], [4.26, 18.001, 20.431], [6.248, 15.812, 20.431], [2.272, 20.19, 20.431], [2.272, 18.001, 22.481], [4.26, 15.812, 22.481], [6.248, 13.623, 22.481], [0.284, 15.812, 22.481], [2.272, 13.623, 22.481], [4.26, 11.435, 22.481], [-1.704, 13.623, 22.481], [0.284, 11.435, 22.481], [2.272, 9.246, 22.481]]}, "run_times": ["search of a film's placings with PET-MAD (108 atoms): 54 s on 16 vCPUs (AMD EPYC).", "r²SCAN+rVV10 relaxation of a slab, 5 runs (36 to 108 atoms): 44 to 381 s each on 16 vCPUs (AMD EPYC, Intel Xeon).", "r²SCAN+rVV10 levels of a slab (108 atoms): 84 s on 16 vCPUs (AMD EPYC)."]}